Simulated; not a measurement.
{"formula": "PtAg8Au2", "space_group": "Immm", "property": "relaxed structure and formation energy", "method": {"name": "r²SCAN", "program": "dft", "known_error": "On alloys and other crystals with few anions or none in our tests, it missed measured formation enthalpies by 0.05 eV per atom and volumes by 1.5% on average. Its competing phases and elements may have used any of our builds. Put on one zero, their energies agreed within 0.13 meV per atom in nine of ten, but about one magnetic run in fifty ended in another state."}, "notes": ["The values with spin–orbit coupling rest on a further run, with no atom moved. All the others leave it out.", "The hull is built from a list of measured and predicted phases of these elements, in the same method. Most of those were relaxed by a learned potential and then loosely by DFT, which in a few left the potential's cell as it was.", "In our tests the cohesive energies of 22 transition metals missed by 0.4 eV per atom on average, and a compound carries its elements' errors in proportion.", "The states at the Fermi level are averaged over about 0.1 eV.", "A label such as Ag1 counts that element's sites, in the structure's order.", "The formation energy is relative to fcc Pt, fcc Ag and fcc Au.", "Our list of phases has no other structure of this formula, so none was compared."], "values": {"formation_energy_eV_per_atom": 0.02, "energy_above_hull_meV_per_atom": 78, "cohesive_energy_eV_per_atom": 3.21, "band_gap_eV": 0.0, "states_at_fermi_level_per_eV_per_atom": 0.28, "unenhanced_sommerfeld_coefficient_mJ_per_K2_per_mol_of_atoms": 0.65, "density_g_per_cm3": 12.26, "volume_Å3_per_atom": 17.87, "magnetic_order": "none", "formation_energy_with_spin_orbit_eV_per_atom": 0.029, "band_gap_with_spin_orbit_eV": 0.0, "states_at_fermi_level_with_spin_orbit_per_eV_per_atom": 0.28, "dimensions_of_bonding": 3, "is_polar": false, "nearest_neighbours_Å": {"Pt–Ag": 2.75, "Ag–Au": 2.77, "Ag–Ag": 2.82}, "neighbours": {"Pt": "12 Ag (4 at 2.75, 4 at 2.88 and 4 at 3.07 Å) [cuboctahedron]", "Ag1": "7 Ag (2 at 2.82, 4 at 2.86 and 1 at 2.96 Å), 2 Au at 2.86 Å and 2 Pt at 3.07 Å", "Ag2": "8 Ag (2 at 2.82, 2 at 2.94 and 4 at 3.03 Å), 2 Pt at 2.88 Å and 2 Au at 2.89 Å [distorted cuboctahedron]", "Ag3": "1 Pt at 2.75 Å, 3 Au (2 at 2.77 and 1 at 2.81 Å) and 6 Ag at 2.86 to 3.07 Å", "Au": "10 Ag at 2.77 to 2.89 Å"}, "shortest_distances_of_other_pairs_Å": {"Pt–Au": 3.72}, "lowest_mixture_of_other_formulas": [{"formula": "Ag3Au", "space_group": "Pm-3m", "share_of_atoms": 0.727, "formation_energy_eV_per_atom": -0.059, "structure_is_from": "the Materials Project"}, {"formula": "PtAg2", "space_group": "P-3m1", "share_of_atoms": 0.273, "formation_energy_eV_per_atom": -0.057, "structure_is_from": "Alexandria"}], "energy_above_that_mixture_meV_per_atom": 78}, "structure": {"cell": {"a": 4.419, "b": 7.212, "c": 12.335}, "sites": [["Pt", "2a", 0, 0, 0], ["Ag", "4h", 0, 0.2049, 0.5], ["Ag", "4j", 0.5, 0, 0.1498], ["Ag", "8l", 0, 0.287, 0.1469], ["Au", "4i", 0, 0, 0.3013]], "relaxed_in": "r²SCAN", "before_relaxation": {"source": "a calculated one from the Alexandria database", "space_group": "Immm", "cell": {"a": 4.357, "b": 7.382, "c": 12.69}, "sites": [["Pt", "2a", 0, 0, 0], ["Ag", "4h", 0, 0.2109, 0.5], ["Ag", "4j", 0.5, 0, 0.152], ["Ag", "8l", 0, 0.2748, 0.1521], ["Au", "4i", 0, 0, 0.3095]]}}, "notes_on_the_results": {"notes": ["DFT reaches this structure both by itself and after a learned potential has taken the relaxation's first steps. No distortion of lower symmetry was looked for, except any that an order of spins or orbitals brings, so the crystal may be unstable against one.", "No lower state came from starting with parallel spins."]}, "run_times": {"relaxation_and_ground_state": ["The learned potential PET-MAD, first guess at the structure, which DFT may not use (11 atoms): 9 s on 4 vCPUs (AMD EPYC).", "r²SCAN single point, 6 runs (11 atoms): from 10 s (192 k-points, light settings) to 60 s (480 k-points) on 4 vCPUs (Intel Xeon), summing to 3.5 min.", "r²SCAN relaxation, 2 runs (11 atoms): 17 s (192 k-points, 7 steps) and 36 s (189 k-points, 9 steps) on 16 vCPUs.", "r²SCAN relaxation (11 atoms, 80 k-points, 4 steps): 14 s on 4 vCPUs (Intel Xeon).", "r²SCAN single point with band energies (11 atoms, 240 k-points, bands at 193 k-points): 27 s on 16 vCPUs (Intel Xeon).", "r²SCAN single point with density of states (11 atoms, 135 k-points, 1,080-point k-mesh for the density of states): 19 s on 16 vCPUs (Intel Xeon).", "r²SCAN+SOC single point with density of states (11 atoms, 135 k-points, 1,080-point k-mesh for the density of states): 35 s on 16 vCPUs (AMD EPYC).", "Together these used 51 vCPU-minutes."]}}